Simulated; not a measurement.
{"formula": "Rh2PtCu", "space_group": "I-4m2", "property": "plasma frequency and Fermi velocity", "method": {"name": "r²SCAN", "program": "The DFT code and BoltzTraP2 26.3.1", "known_error": "In our tests on 28 metals, its plasma frequencies missed the measured ones by 13% in the median and were mostly too high, most of all in the magnets Fe and FeSn, at 1.7 and 2.6 times the measured."}, "notes": ["BoltzTraP2 interpolated the bands from 2041 irreducible k-points. The sums over the Fermi surface are at 300 K, without spin–orbit coupling. The plasma frequency is Drude's, unscreened. All electrons are taken to have one mean free path λ, which isn't calculated. Correlations that make electrons heavier are left out."], "structure": {"cell": {"a": 3.803, "c": 7.533}, "sites": [["Rh", "2a", 0, 0, 0], ["Rh", "2c", 0, 0.5, 0.25], ["Pt", "2b", 0, 0, 0.5], ["Cu", "2d", 0, 0.5, 0.75]], "relaxed_in": "r²SCAN", "starting_structure": "a calculated one from the Alexandria database"}, "values": {"plasma_frequency_eV": 4.9, "rms_fermi_velocity_1e5_m_per_s": 4.23, "resistivity_times_mean_free_path_1e-16_ohm_m2": 10.3, "lowest_plasma_frequency_eV": 3.3, "highest_plasma_frequency_eV": 5.53, "resistivity_times_mean_free_path_along_best_axis_1e-16_ohm_m2": 8.82, "resistivity_times_mean_free_path_along_worst_axis_1e-16_ohm_m2": 15.3}, "ground_state": {"method": "r²SCAN", "program": "dft", "energy_above_hull_meV_per_atom": 39, "magnetic_order": "none"}, "notes_on_the_results": {"notes": ["The plasma frequency is 5.53 eV in the ab plane and 3.30 along c, with a root mean square of 4.90. On their own k-mesh, these sums have 0.70 states per eV and atom at the Fermi level.", "The resistivity times λ is 8.82 × 10⁻¹⁶ Ω m² in the ab plane and 15.3 along c, with a harmonic mean of 10.3."]}, "run_times": {"this_property": ["r²SCAN single point with band energies, 8 runs (4 atoms, 800 k-points): from 13 s (bands at 163 k-points) to 33 s (bands at 851 k-points) on 4 vCPUs, summing to 3.0 min.", "BoltzTraP2, band interpolation and Boltzmann transport, 4 runs (4 atoms, 7 bands): from 9 s (163 irreducible k-points) to 44 s (2,041 irreducible k-points) on 4 vCPUs (AMD EPYC), summing to 80 s.", "Together these used 18 vCPU-minutes."]}}